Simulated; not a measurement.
{"formula": "LiTlAgCl3", "space_group": "P2_1/m", "property": "band gap", "method": {"name": "HSE06, without phonons or spin–orbit coupling, but for the values that name the coupling", "program": "dft"}, "notes": ["HSE06's band edges were sought on its k-mesh, at points where the ground state's bands lie at or near their edges, and where its own levels pointed to a narrower gap. So a place that symmetry doesn't fix is usually taken from those bands, and is only rough.", "The change that spin–orbit coupling makes to the gap is from HSE06 made self-consistent with it.", "In our tests on five halides of Tl or Pb, HSE06's gap with the coupling was 0.4 to 1.0 eV narrower than the measured one.", "Coordinates of k are in the reciprocal axes of the conventional cell."], "caution": "The crystal's structure or ground state is in some doubt; see the notes after the results.", "values": {"band_gap_eV": 4.1, "gap_type": "indirect", "valence_top_at": "near k = (0.42, 0.15, −0.06)", "conduction_bottom_at": "zone-boundary point k = (0.5, 0, −0.5)", "least_direct_gap_eV": 4.19, "least_direct_gap_at": "zone-boundary point k = (0.5, 0, −0.5)", "band_gap_with_spin_orbit_eV": 3.97, "least_direct_gap_with_spin_orbit_eV": 4.11}, "structure": {"cell": {"a": 7.44, "b": 3.752, "c": 10.777, "beta": 110.42}, "sites": [["Li", "2e", 0.1936, 0.25, 0.0867], ["Tl", "2e", 0.7912, 0.25, 0.2852], ["Ag", "2e", 0.6214, 0.25, 0.6451], ["Cl", "2e", 0.015, 0.25, 0.8588], ["Cl", "2e", 0.2479, 0.25, 0.4712], ["Cl", "2e", 0.5677, 0.25, 0.8644]], "relaxed_in": "r²SCAN+rVV10", "starting_structure": "a calculated one from the Alexandria database"}, "ground_state": {"method": "r²SCAN+rVV10", "program": "dft", "energy_above_hull_meV_per_atom": 53, "band_gap_eV": 3.34, "band_gap_with_spin_orbit_eV": 3.25, "magnetic_order": "none"}, "notes_on_the_results": {"notes": ["The remaining notes are on the crystal's structure and ground state.", "The crystal's relaxation moved far from the starting structure."], "on_the_method": {"known_error": "In our tests on ten ionic halides to which it gave 4 to 6 eV, HSE06 was 1.1 to 2.6 eV narrower than the measured band gap."}}, "run_times": {"this_property": ["HSE06 single point with band energies, 2 runs (12 atoms, 18 k-points): 7 s (bands at 2 k-points) and 8 s (bands at 13 k-points) on 16 vCPUs (AMD EPYC).", "HSE06+SOC single point with band energies (12 atoms, 18 k-points, bands at 2 k-points): 45 s on 16 vCPUs (AMD EPYC).", "Together these used 16 vCPU-minutes."]}}